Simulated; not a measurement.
{"formula": "Sc2CrFe5B2", "space_group": "P42_12", "property": "electric field gradients and quadrupole couplings", "method": {"name": "r²SCAN", "program": "dft", "known_error": "In our tests on 74 crystals, none a known magnet or with a U, 83 quadrupole couplings lay typically 10% from the measured ones, but small ones can be far off, and in four salts with nearly degenerate d orbitals Fe's Mössbauer splittings were mostly 1.6 to 3 times too large."}, "notes": ["The gradients are for atoms at rest. Vzz is the tensor's principal value of largest size. A coupling is the size of eQVzz/h, for the isotope's tabulated quadrupole moment Q (Stone, IAEA, INDC(NDS)-0833, 2021). A site's number counts its element's sites in the structure's order.", "The gradients are those of the magnetic state, whose order, uneven filling of the orbitals or slight distortion can give a site a gradient or an asymmetry that the structure's symmetry forbids. Where it makes a site's atoms differ, the largest is given. An NQR line leaves out the hyperfine field of that order, which would split it.", "The remaining notes are on the crystal's structure and ground state.", "r²SCAN puts the magnetic metals Cr, Fe and Co too low in energy beside many of their compounds, so one that has been made can seem unstable, most of all where that element is among its competing phases.", "r²SCAN can give a metal moments that are too large, or that the real one lacks, and can choose the wrong order."], "caution": "Some of these results are doubtful; see the notes after them.", "structure": {"cell": {"a": 9.035, "c": 2.966}, "sites": [["Sc", "4e", 0.1718, 0.1718, 0], ["Cr", "2c", 0, 0.5, 0.047], ["Fe", "2b", 0, 0, 0.5], ["Fe", "8g", 0.0677, 0.7179, 0.4879], ["B", "4e", 0.379, 0.379, 0]], "relaxed_in": "r²SCAN", "starting_structure": "a calculated one from the Alexandria database"}, "values": {"sites": {"Sc": {"Vzz_1e21_V_per_m2": 3.29, "asymmetry": 0.74, "isotope": "45Sc", "quadrupole_coupling_size_MHz": 17.5, "highest_NQR_line_MHz": 3.53}, "Cr": {"Vzz_1e21_V_per_m2": -3.27, "asymmetry": 0.0, "isotope": "53Cr", "quadrupole_coupling_size_MHz": 11.9, "highest_NQR_line_MHz": 5.93}, "Fe1": {"Vzz_1e21_V_per_m2": -1.96, "asymmetry": 0.14}, "Fe2": {"Vzz_1e21_V_per_m2": -5.38, "asymmetry": 0.36}, "B": {"Vzz_1e21_V_per_m2": 0.15, "asymmetry": 0.59, "Vzz_axis": "at 82° to its shortest bond (to Fe)", "isotope": "11B", "quadrupole_coupling_size_MHz": 0.148, "highest_NQR_line_MHz": 0.078}}}, "ground_state": {"method": "r²SCAN", "program": "dft", "energy_above_hull_meV_per_atom": 219, "magnetic_order": "antiferromagnetic", "kind_of_order_is_decided_in_this_method": false}, "notes_on_the_results": {"notes": ["By Löwdin's projections, B's p orbital along the axis of Vzz holds 0.98 electrons, and the two across it 1.01 each on average. These counts move charge from anions to cations, so they compare only between sites with like neighbours, and to about 0.03 electron. In our tests an imbalance of under 0.2 electron followed the gradient poorly.", "At Sc, Cr, Fe1 and Fe2, a coarser mesh of k-points may change the gradient by up to a quarter, or by 0.04 × 10²¹ V/m² where it is small.", "The remaining notes are on the crystal's structure and ground state.", "The crystal's relaxation began in space group P4/mbm with 20 atoms in the primitive cell, and didn't keep that symmetry.", "The magnetic order is undecided, since the lowest states are too close to rank with confidence."]}, "run_times": {"this_property": ["r²SCAN single point with electric field gradients, 2 runs (40 atoms, spin-polarised): 6.1 min (175 k-points) and 9.4 min (192 k-points) on 16 vCPUs (Intel Xeon).", "r²SCAN single point (40 atoms, 180 k-points, spin-polarised): 8.3 min on 16 vCPUs (Intel Xeon).", "Together these used 6.4 vCPU-hours."]}}